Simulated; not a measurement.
{"formula": "Cs2Mn3Se4", "space_group": "Ibam", "property": "phonon spectrum", "method": {"name": "harmonic phonons by finite displacements in r²SCAN+rVV10", "program": "The DFT code for the forces and phonopy 4.13 for the interpolation, with our own scripts for the force constants and sums", "known_error": "In our tests of r²SCAN on magnetic insulators, mostly with a U, the highest optical frequency at Γ, without any longitudinal shift, was typically 1% from the measured one and at worst 35% (17 crystals), and the entropy, which lacks the spins' part, up to 22% too low (4)."}, "notes": ["The force constants are from frozen waves at 5 distinct wavevectors, on a superlattice that is at least 12 Å across.", "The LO–TO splitting is from Born charges and ε∞ found by perturbation theory with PBEsol+U, on the crystal as relaxed in PBEsol+U, with a U of 3.9 eV on Mn, so the longitudinal modes and the highest frequency are less sure than the rest.", "The optical frequencies at Γ are without the shift of the longitudinal modes.", "The sums over the modes are given whether or not the crystal survives to each temperature, and leave out anharmonicity, thermal expansion and the spins' part.", "An instability between the calculated wavevectors could be missed, as could a weak one to a uniform strain.", "The Debye temperature is that of a Debye spectrum with the same mean frequency, and can lie far from the usual one, which rests on the sound waves.", "The dispersion's lines are in the reciprocal axes of the conventional cell, and run from Γ up to the wave that doubles the primitive cell. A point with * is interpolated, which is least sure for the lowest branches, and can make a real mode imaginary. At ζ = 0 the longitudinal modes have their shift for that direction.", "Wavevectors q are in the reciprocal axes of the conventional cell.", "The remaining notes are on the crystal's structure and ground state.", "Without a U, the gap in r²SCAN+rVV10 of a compound with moments on an open d shell can be several times too narrow.", "r²SCAN+rVV10 can choose the wrong magnetic order, or give one to a crystal that really has none."], "structure": {"cell": {"a": 6.028, "b": 11.869, "c": 14.532}, "sites": [["Cs", "8j", 0.2339, 0.3793, 0], ["Mn", "4a", 0, 0, 0.25], ["Mn", "8g", 0, 0.2599, 0.25], ["Se", "16k", 0.2301, 0.1312, 0.1508]], "relaxed_in": "r²SCAN+rVV10", "starting_structure": "a calculated one from the Materials Project"}, "values": {"has_imaginary_modes": false, "highest_frequency_cm-1": 258, "optical_frequencies_at_gamma_cm-1": [47, 48, 48, 49, 54, 54, 56, 57, 61, 63, 65, 66, 74, 75, 77, 79, 79, 80, 84, 86, 87, 91, 95, 103, 105, 117, 121, 125, 142, 155, 169, 173, 176, 178, 182, 182, 184, 188, 191, 205, 210, 210, 211, 212, 230, 233, 237, 238, 241, 245, 249], "highest_longitudinal_frequency_at_gamma_cm-1": 258, "frequencies_at_zone_boundary_cm-1": {"q = (0, 1/2, 1/2)": [28, 28, 33, 33, 52, 52, 56, 56, 58, 58, 59, 59, 62, 62, 64, 64, 73, 73, 77, 77, 82, 82, 85, 85, 91, 91, 105, 105, 121, 121, 131, 131, 163, 163, 175, 175, 179, 179, 186, 186, 188, 188, 208, 208, 211, 211, 227, 227, 235, 235, 241, 241, 251, 251], "q = (0, 0, 1)": [37, 40, 40, 43, 46, 46, 52, 57, 57, 58, 59, 62, 62, 64, 66, 68, 68, 72, 76, 77, 78, 83, 85, 89, 91, 93, 100, 105, 119, 122, 123, 142, 155, 170, 174, 177, 178, 182, 182, 184, 188, 191, 206, 210, 210, 211, 212, 233, 235, 236, 240, 244, 245, 257], "q = (1/2, 1/2, 0)": [40, 44, 47, 49, 50, 51, 51, 53, 54, 55, 58, 60, 62, 67, 67, 68, 76, 78, 78, 79, 80, 84, 85, 85, 90, 90, 92, 93, 111, 113, 151, 152, 157, 158, 166, 167, 185, 185, 189, 189, 196, 196, 204, 205, 216, 217, 231, 233, 235, 235, 236, 236, 239, 239], "q = (1/2, 0, 1/2)": [46, 46, 46, 46, 48, 48, 56, 56, 57, 57, 59, 59, 64, 64, 68, 68, 70, 70, 77, 77, 82, 82, 87, 87, 88, 88, 98, 98, 112, 112, 148, 148, 163, 163, 164, 164, 185, 185, 188, 188, 200, 200, 201, 201, 217, 217, 231, 231, 234, 234, 236, 236, 240, 240]}, "dispersion_cm-1": {"(ζ, 0, 0)": {"ζ = 0": [0, 0, 0, 47, 48, 48, 49, 54, 54, 56, 57, 63, 65, 66, 66, 74, 76, 77, 79, 79, 80, 84, 86, 87, 91, 95, 103, 105, 117, 121, 125, 142, 155, 169, 173, 176, 178, 182, 183, 184, 188, 191, 205, 210, 210, 212, 230, 233, 237, 237, 241, 245, 245, 249], "ζ = 1/2*": [44, 47, 48, 48, 48, 49, 51, 54, 56, 56, 60, 62, 62, 65, 66, 69, 71, 73, 74, 77, 82, 84, 84, 86, 88, 89, 96, 99, 111, 113, 148, 149, 163, 163, 163, 165, 185, 185, 188, 188, 200, 200, 200, 201, 217, 217, 230, 232, 233, 235, 236, 236, 240, 240], "ζ = 1": [37, 40, 40, 43, 46, 46, 52, 57, 57, 58, 59, 62, 62, 64, 66, 68, 68, 72, 76, 77, 78, 83, 85, 89, 91, 93, 100, 105, 119, 122, 123, 142, 155, 170, 174, 177, 178, 182, 182, 184, 188, 191, 206, 210, 210, 211, 212, 233, 235, 236, 240, 244, 245, 257]}, "(0, ζ, 0)": {"ζ = 0": [0, 0, 0, 47, 48, 48, 49, 54, 54, 56, 57, 61, 63, 65, 71, 74, 75, 77, 79, 79, 80, 84, 86, 87, 91, 95, 103, 105, 117, 121, 125, 144, 155, 169, 173, 176, 178, 182, 182, 184, 188, 191, 205, 210, 211, 212, 230, 233, 236, 238, 241, 244, 245, 249], "ζ = 1/2*": [25, 27, 42, 43, 45, 45, 47, 54, 57, 58, 61, 62, 63, 65, 69, 69, 69, 73, 75, 76, 82, 83, 84, 85, 90, 92, 105, 106, 120, 122, 131, 131, 163, 164, 174, 176, 179, 179, 186, 186, 188, 188, 208, 208, 211, 211, 222, 234, 235, 238, 242, 242, 245, 252], "ζ = 1": [37, 40, 40, 43, 46, 46, 52, 57, 57, 58, 59, 62, 62, 64, 66, 68, 68, 72, 76, 77, 78, 83, 85, 89, 91, 93, 100, 105, 119, 122, 123, 142, 155, 170, 174, 177, 178, 182, 182, 184, 188, 191, 206, 210, 210, 211, 212, 233, 235, 236, 240, 244, 245, 257]}, "(0, 0, ζ)": {"ζ = 0": [0, 0, 0, 47, 48, 48, 49, 54, 54, 56, 58, 61, 63, 65, 66, 74, 75, 77, 79, 80, 84, 86, 87, 91, 95, 96, 103, 105, 117, 121, 125, 142, 155, 169, 173, 176, 178, 182, 182, 184, 189, 191, 205, 210, 210, 211, 212, 230, 233, 237, 238, 241, 249, 258], "ζ = 1/2*": [22, 22, 33, 45, 46, 51, 52, 52, 54, 55, 59, 61, 63, 64, 68, 70, 72, 77, 78, 81, 82, 85, 86, 88, 93, 94, 101, 105, 118, 121, 124, 142, 155, 170, 174, 177, 178, 182, 182, 184, 189, 191, 205, 210, 210, 211, 212, 232, 234, 236, 237, 243, 248, 258], "ζ = 1": [37, 40, 40, 43, 46, 46, 52, 57, 57, 58, 59, 62, 62, 64, 66, 68, 68, 72, 76, 77, 78, 83, 85, 89, 91, 93, 100, 105, 119, 122, 123, 142, 155, 170, 174, 177, 178, 182, 182, 184, 188, 191, 206, 210, 210, 211, 212, 233, 235, 236, 240, 244, 245, 257]}}, "density_of_states": {"bin_width_cm-1": 20, "percent_of_modes": [0, 3, 17, 18, 11, 6, 2, 4, 7, 11, 8, 10, 4]}, "mean_frequency_cm-1": 128, "mean_frequency_by_element_cm-1": {"Cs": 59, "Mn": 169, "Se": 132}, "debye_temperature_of_the_mean_frequency_K": 245, "widest_gap_cm-1": 0, "zero_point_energy_meV_per_atom": 23.8, "vibrational_free_energy_meV_per_atom": {"50 K": 22, "100 K": 16, "200 K": -11, "298 K": -49, "600 K": -209, "1000 K": -481}, "vibrational_entropy_J_per_K_mol_atoms": {"50 K": 7.4, "100 K": 17.8, "200 K": 32.4, "298 K": 41.7, "600 K": 58.8, "1000 K": 71.5}, "isochoric_heat_capacity_J_per_K_mol_atoms": {"50 K": 11.3, "100 K": 18.5, "200 K": 22.9, "298 K": 24.0, "600 K": 24.7, "1000 K": 24.9}, "isochoric_specific_heat_at_298_K_J_per_g_K": 0.289, "mean_on_site_force_constant_N_per_m": {"Cs": 29, "Mn": 107, "Se": 99}, "rms_displacement_along_one_axis_at_298_K_Å": {"Cs": 0.141, "Mn": 0.117, "Se": 0.118}, "rms_displacement_along_one_axis_at_0_K_Å": {"Cs": 0.048, "Mn": 0.049, "Se": 0.047}, "rms_displacement_by_axis_at_298_K_Å": {"Cs": {"a": 0.143, "b": 0.138, "c": 0.141}, "Mn": {"a": 0.113, "b": 0.115, "c": 0.122}, "Se": {"a": 0.117, "b": 0.117, "c": 0.119}}}, "ground_state": {"method": "r²SCAN+rVV10", "program": "dft", "energy_above_hull_meV_per_atom": 0, "magnetic_order": "antiferromagnetic"}, "notes_on_the_results": {"notes": ["The zone's boundary is listed only where a wave doubles the cell. The softest mode there has 41% of its kinetic energy on Cs, 41% on Se and 18% on Mn.", "The spectrum has no gap wider than 6 cm⁻¹.", "The forces are those of its calculated antiferromagnetic order at 0 K."]}, "run_times": {"this_property": ["r²SCAN+rVV10 single point, 68 runs (spin-polarised): from 43 s (18 atoms, 64 k-points) to 2.1 min (36 atoms, 32 k-points) on 16 vCPUs, summing to 1.7 h.", "PBEsol+U single point, 2 runs (18 atoms, spin-polarised): 31 s (24 k-points) and 70 s (80 k-points) on 4 vCPUs (AMD EPYC).", "PBEsol+U relaxation (18 atoms, 24 k-points, spin-polarised, 5 steps): 26 s on 16 vCPUs (AMD EPYC).", "PBEsol+U single point with band energies, 2 runs (18 atoms, 80 k-points, spin-polarised): 25 s (bands at 4 k-points) and 58 s (bands at 58 k-points) on 16 vCPUs (AMD EPYC).", "PBEsol+U DFPT permittivity and Born charges with their ground state (18 atoms, 45 k-points, further k-points of its own for the field's response, spin-polarised): 91 s on 16 vCPUs (AMD EPYC).", "phonopy, phonon spectrum and thermal properties from given force constants (18 atoms): 3 s on 4 vCPUs (AMD EPYC).", "phonopy, phonon density of states from given force constants (18 atoms): 2 s on 4 vCPUs (AMD EPYC).", "phonopy, phonon dispersion from given force constants (18 atoms): 2 s on 4 vCPUs (AMD EPYC).", "Together these used 28 vCPU-hours."]}}